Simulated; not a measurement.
{"formula": "RbCu2ICl2", "space_group": "P2_1/m", "property": "Bader charges", "method": {"name": "r²SCAN+rVV10, with Bader's analysis of the density", "program": "our DFT code", "known_error": "In our tests on over 100 crystals, our DFT code's and VASP's mean charges of an element differed by 0.01 e in the median, and by about 0.3 e at most, in perchlorates, where our DFT code's match a calculation with all the electrons."}, "notes": ["A Bader charge is not an oxidation state: in a salt it's usually smaller, and in an alloy it also counts how the atoms share the space.", "Our own script averages the atoms' charges, and gives any maximum of the density on a bond between two like atoms of a non-metal or metalloid to those atoms.", "The values leave out spin–orbit coupling.", "The remaining notes are on the crystal's structure and ground state.", "r²SCAN+rVV10 puts Cu's and Ag's filled d levels too high, so such a compound's gap is typically 1 to 2 eV too narrow, and can close."], "values": {"mean_charges_e": {"Rb": 0.86, "Cu": 0.46, "I": -0.36, "Cl": -0.71}, "mean_basin_volumes_Å3": {"Rb": 27.2, "Cu": 13.2, "I": 41.7, "Cl": 29.5}}, "structure": {"cell": {"a": 7.373, "b": 5.271, "c": 8.494, "beta": 110.8}, "sites": [["Rb", "2e", 0.1718, 0.25, 0.3654], ["Cu", "4f", 0.3897, 0.5015, 0.8473], ["I", "2e", 0.721, 0.25, 0.9269], ["Cl", "2e", 0.1103, 0.25, 0.7241], ["Cl", "2e", 0.6213, 0.25, 0.3865]], "relaxed_in": "r²SCAN+rVV10", "starting_structure": "a calculated one, made by putting other elements into a structure from the Materials Project or the Crystallography Open Database and relaxing it with the learned potential PET-OMat"}, "ground_state": {"method": "r²SCAN+rVV10", "program": "our DFT code", "energy_above_hull_meV_per_atom": 0, "magnetic_order": "none"}, "run_times": {"this_property": ["Our DFT code, r²SCAN+rVV10 single point with Bader charges (12 atoms, 120 k-points): 12 s on 16 vCPUs (AMD EPYC)."]}}